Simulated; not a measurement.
{"layers_of": "Al(CH3)", "formula": "AlCH3", "series": "Only the coverage changes.", "face": "Ni(111)", "about": "Part of a network of reactions for the thermal atomic layer deposition of Ni on itself. The slab was cut from the crystal at rev-vdW-DF2's lattice (a = 3.497 Å), and is 6.1 Å thick, with its lowest 50% of atoms held. It's a magnet in rev-vdW-DF2, with up to 0.7 μB on an atom, and the learned potentials that proposed its structures take no spin. In rev-vdW-DF2's tests of this slab with Cl, CO and an adatom, a finer k-mesh than the energies' moved an energy of adsorption by up to 0.01 eV (0.8%), a wider cell (where the site was the same) by 0.007 eV (0.4%), and more held layers by 0.01 eV (0.6%), where the percentages are of those energies' mean size. r²SCAN+rVV10 makes the clean slab a stronger magnet than rev-vdW-DF2 does (0.81 μB an atom against 0.65), and can stand apart on it: counted from CH₄ and H₂, it puts a C atom 0.48 eV higher, against at most 0.13 on the pure metals without spin.", "method": "Plane-wave PAW DFT in our DFT code. rev-vdW-DF2 made the structures and vibrations, from starts that learned potentials proposed, and r²SCAN+rVV10, optB88-vdW and RPBE are single points on those structures. optB88-vdW is close kin to rev-vdW-DF2, so their agreement shows little. RPBE has no dispersion, so it binds large fragments too weakly, to the slab and to each other. A star marks what is adsorbed. Energies are electronic, with no zero-point energy unless they say so. PET-MAD ran with D3 dispersion. The slab is Ni64, with its lowest 32 atoms held, in a cell of 0.85 nm² by 25 Å, with a dipole correction. Its k-mesh is 2×2 shifted for structures and 3×3 shifted for energies, which are extrapolated from a Gaussian smearing of 0.2 eV. Each energy had a search for lower electronic states. rev-vdW-DF2's also tested for a magnet, and the other methods have spin only where it found one. Each layer is the lowest that was found with every copy whole and touching the slab, and with no atom of the slab over about 1.8 Å from its site. It has to repeat with the cell, so an order that doesn't fit is missed. Copies may not come within bonding distance, of about 1.25 single bonds, except by metal, Si or B atoms, or as bare P. Nothing here tests a layer against breaking up, or against a compound of the film.", "known_errors": ["Against 9 binding energies of H, O and small molecules on Ru, Rh and Ir, derived from measurements, the mean absolute error was 0.33 eV (29% of the mean size) in rev-vdW-DF2, 0.49 (43%) in r²SCAN+rVV10, 0.33 (29%) in optB88-vdW and 0.29 (25%) in RPBE. In rev-vdW-DF2, all of them were too strong. RPBE's error is mostly that of NH₃ and two alkanes, which it binds too weakly or not at all. In rev-vdW-DF2, 7 differences between them of over 0.2 eV (0.61 on average) were 25% off, and 100% had the right sign. So rev-vdW-DF2 missed our pass mark (0.2 eV and 25%, with differences under 50% off and 85% right in sign). Trends between faces are barely tested. No measured case had a halogen, a precursor or a large ligand, or was on Mo or a compound.", "Against the 7 densest layers seen in vacuum on Ru and Rh, the mean absolute error was 0.10 of a layer (17% of the mean size) in rev-vdW-DF2, 0.14 (23%) in r²SCAN+rVV10, 0.10 (17%) in optB88-vdW and 0.08 (14%) in RPBE. Ours end where one more molecule binds by under 30 kT, partly at assumed temperatures, and Cl's and Br's were 56% and 31% too dense in rev-vdW-DF2, though slow sticking may limit the measured ones. Against 2 measured falls of binding with coverage on Ru, the mean absolute error was 0.18 eV (41% of the mean size) in rev-vdW-DF2, 0.15 (34%) in r²SCAN+rVV10, 0.18 (40%) in optB88-vdW and 0.07 (16%) in RPBE. So rev-vdW-DF2 met our pass mark (20% in the layers, and 0.2 eV and 50% in the falls). No measured case was of a large ligand, or on Mo or a compound.", "For 42 random fragments and faces, a search twice as long from another seed differed by 0.010 eV a copy on average over 216 counts (4% of their mean change with coverage), and 0.24 at worst, where no atom of the slab had moved by over 0.8 Å. Where one had, it was 0.037 eV a copy on average over 69 counts (11% of their mean change with coverage), and 0.23 at worst.", "In 54 random cases with no spin in the narrower cells, VASP's r²SCAN+rVV10 gave the changes in a copy's mean energy with coverage within 0.011 eV of this program's on average (2.4% of their mean size), and 0.05 eV at worst."], "search": "At each count the learned potential PET-MAD began 48 to 96 relaxations, of ordered and random arrangements and of changes to the lowest. Another learned potential also ranked the lowest, with short anneals. DFT relaxed up to 4 of each count, and a lower one may exist.", "reaction": "Al(solid) + CH4(g) → Al(CH3)* + 0.5 H2(g)", "how_to_read": "A further copy's energy is the mean for those added since the row before. Structures have z from the clean slab's highest atom, and leave out H. Distances between copies leave out H. Only the last listed copy vibrates, with everything else still, and it needn't be a typical one.", "clean_face_in_rev-vdW-DF2": {"sides_Å": [[9.89, 0.0], [-4.95, 8.57]], "repeats_of_its_smallest_cell": 16, "work_function_eV": 5.33, "highest_atoms_Å": "Ni 1.24 0.71 -2.00; Ni 0.00 2.85 -2.00; Ni -1.23 5.00 -2.00; Ni -2.47 7.14 -2.00; Ni 3.71 0.71 -2.00; Ni 2.48 2.85 -2.00; Ni 1.24 4.99 -2.00; Ni 0.00 7.14 -2.00; Ni 6.18 0.71 -2.00; Ni 4.95 2.85 -2.00; Ni 3.71 4.99 -2.00; Ni 2.48 7.14 -2.00; Ni 8.66 0.71 -2.00; Ni 7.42 2.85 -2.00; Ni 6.18 4.99 -2.00; Ni 4.95 7.14 -2.00; Ni 0.00 0.00 0.00; Ni -1.23 2.14 0.00; Ni -2.47 4.28 0.00; Ni -3.71 6.42 0.00; Ni 2.47 0.00 0.00; Ni 1.24 2.14 0.00; Ni 0.00 4.28 0.00; Ni -1.23 6.42 0.00; Ni 4.95 0.00 0.00; Ni 3.71 2.14 0.00; Ni 2.47 4.28 0.00; Ni 1.24 6.42 0.00; Ni 7.42 0.00 0.00; Ni 6.18 2.14 0.00; Ni 4.95 4.28 0.00; Ni 3.71 6.42 0.00"}, "layers": [{"copies": 1, "per_nm²": 1.2, "each_further_copy_eV": {"rev-vdW-DF2": -0.95, "r²SCAN+rVV10": -0.79, "optB88-vdW": -1.07, "RPBE": -0.53, "range": "0.54 eV, 65% of their mean size (0.28 eV without RPBE)", "signs": "agree"}, "in_rev-vdW-DF2": {"copies_by_their_bonds": {"Al to 3 Ni": 1}, "bonds_to_the_slab_Å": {"Al–Ni": "2.37"}, "mean_bader_charge_e": 1.15, "work_function_eV": 4.85, "moment_of_the_cell_μB": {"clean": 41.45, "with_it": 40.41}, "largest_move_of_a_slab_atom_Å": 0.03, "the_last_copy's_wavenumbers_cm-1": "46 66 77 127 130 249 627 628 650 1158 1391 1392 2939 3022 3022", "structure_Å": "Al 0.00 7.14 1.87; C 0.00 7.13 3.82"}}, {"copies": 3, "per_nm²": 3.5, "each_further_copy_eV": {"rev-vdW-DF2": -1.0, "r²SCAN+rVV10": -0.95, "optB88-vdW": -1.12, "RPBE": -0.51, "range": "0.61 eV, 68% of their mean size (0.17 eV without RPBE)", "signs": "agree"}, "mean_of_all_copies_eV": {"rev-vdW-DF2": -0.99, "r²SCAN+rVV10": -0.9, "optB88-vdW": -1.1, "RPBE": -0.52}, "in_rev-vdW-DF2": {"copies_by_their_bonds": {"Al to 3 Ni": 3}, "bonds_to_the_slab_Å": {"Al–Ni": "2.30 to 2.42"}, "to_the_nearest_other_copy_Å": "3.25", "mean_bader_charge_e": 1.14, "work_function_eV": 4.48, "moment_of_the_cell_μB": {"clean": 41.45, "with_it": 38.59}, "largest_move_of_a_slab_atom_Å": 0.13, "the_last_copy's_wavenumbers_cm-1": "76 88 110 140 151 256 620 622 641 1157 1390 1393 2935 3014 3017", "structure_Å": "Al 4.74 5.83 1.91; C 4.45 6.00 3.84; Al -2.21 7.23 1.87; C -1.99 7.30 3.82; Al 4.99 2.59 1.87; C 5.04 2.36 3.82"}}, {"copies": 4, "per_nm²": 4.7, "each_further_copy_eV": {"rev-vdW-DF2": -1.03, "r²SCAN+rVV10": -1.0, "optB88-vdW": -1.15, "RPBE": -0.45, "range": "0.70 eV, 77% of their mean size (0.15 eV without RPBE)", "signs": "agree"}, "mean_of_all_copies_eV": {"rev-vdW-DF2": -1.0, "r²SCAN+rVV10": -0.92, "optB88-vdW": -1.11, "RPBE": -0.5}, "in_rev-vdW-DF2": {"copies_by_their_bonds": {"Al to 3 Ni": 4}, "bonds_to_the_slab_Å": {"Al–Ni": "2.30 to 2.43"}, "to_the_nearest_other_copy_Å": "3.21 to 3.23", "mean_bader_charge_e": 1.13, "work_function_eV": 4.39, "moment_of_the_cell_μB": {"clean": 41.45, "with_it": 37.44}, "largest_move_of_a_slab_atom_Å": 0.13, "the_last_copy's_wavenumbers_cm-1": "83 91 117 141 154 257 619 622 639 1156 1388 1394 2932 3009 3014", "structure_Å": "Al -2.65 5.88 1.90; C -2.92 6.07 3.84; Al 7.25 2.67 1.90; C 6.97 2.47 3.84; Al 0.28 7.22 1.86; C 0.54 7.26 3.81; Al 0.28 1.31 1.87; C 0.53 1.27 3.82"}}, {"copies": 5, "per_nm²": 5.9, "each_further_copy_eV": {"rev-vdW-DF2": -1.05, "r²SCAN+rVV10": -1.06, "optB88-vdW": -1.18, "RPBE": -0.41, "range": "0.77 eV, 83% of their mean size (0.13 eV without RPBE)", "signs": "agree"}, "mean_of_all_copies_eV": {"rev-vdW-DF2": -1.01, "r²SCAN+rVV10": -0.95, "optB88-vdW": -1.13, "RPBE": -0.48}, "in_rev-vdW-DF2": {"copies_by_their_bonds": {"Al to 3 Ni": 5}, "bonds_to_the_slab_Å": {"Al–Ni": "2.29 to 2.42"}, "to_the_nearest_other_copy_Å": "3.17 to 3.22", "contacts_of_bonding_length_between_copies": {"Al–Al": 2}, "mean_bader_charge_e": 1.13, "work_function_eV": 4.34, "moment_of_the_cell_μB": {"clean": 41.45, "with_it": 36.32}, "largest_move_of_a_slab_atom_Å": 0.13, "the_last_copy's_wavenumbers_cm-1": "95 112 146 167 171 258 616 617 632 1157 1388 1390 2934 3009 3020", "structure_Å": "Al -2.64 5.88 1.90; C -2.86 6.07 3.85; Al 2.70 3.04 1.87; C 2.87 3.27 3.81; Al 7.20 2.71 1.90; C 6.87 2.51 3.83; Al 0.29 7.22 1.86; C 0.58 7.25 3.81; Al 0.08 1.17 1.90; C 0.14 0.88 3.85"}}, {"copies": 6, "per_nm²": 7.1, "each_further_copy_eV": {"rev-vdW-DF2": -0.94, "r²SCAN+rVV10": -1.0, "optB88-vdW": -1.04, "RPBE": -0.09, "range": "0.95 eV, 124% of their mean size (0.10 eV without RPBE)", "signs": "agree"}, "mean_of_all_copies_eV": {"rev-vdW-DF2": -0.99, "r²SCAN+rVV10": -0.96, "optB88-vdW": -1.11, "RPBE": -0.42}, "in_rev-vdW-DF2": {"copies_by_their_bonds": {"Al to 3 Ni": 6}, "bonds_to_the_slab_Å": {"Al–Ni": "2.29 to 2.41"}, "to_the_nearest_other_copy_Å": "3.13 to 3.14", "contacts_of_bonding_length_between_copies": {"Al–Al": 6}, "mean_bader_charge_e": 1.13, "work_function_eV": 4.34, "moment_of_the_cell_μB": {"clean": 41.45, "with_it": 35.23}, "largest_move_of_a_slab_atom_Å": 0.14, "the_last_copy's_wavenumbers_cm-1": "119 146 162 180 220 260 616 622 630 1156 1391 1396 2940 3018 3024", "structure_Å": "Al 8.38 0.65 1.89; C 8.07 0.59 3.83; Al 4.02 3.61 1.89; C 4.33 3.67 3.84; Al 6.10 7.56 1.89; C 5.99 7.26 3.84; Al -1.03 9.04 1.89; C -0.82 8.80 3.83; Al 1.35 5.26 1.89; C 1.46 5.56 3.83; Al -1.41 3.79 1.89; C -1.62 4.03 3.84"}}, {"copies": 7, "per_nm²": 8.3, "each_further_copy_eV": {"rev-vdW-DF2": -0.73, "r²SCAN+rVV10": -0.61, "optB88-vdW": -0.84, "RPBE": 0.3, "range": "1.14 eV, 184% of their mean size (0.23 eV without RPBE)", "signs": "differ, but only by RPBE's"}, "mean_of_all_copies_eV": {"rev-vdW-DF2": -0.96, "r²SCAN+rVV10": -0.91, "optB88-vdW": -1.07, "RPBE": -0.31}, "in_rev-vdW-DF2": {"copies_by_their_bonds": {"Al to 3 Ni": 6, "Al to 4 Ni": 1}, "bonds_to_the_slab_Å": {"Al–Ni": "2.24 to 2.94"}, "to_the_nearest_other_copy_Å": "3.13 to 3.30", "contacts_of_bonding_length_between_copies": {"Al–Al": 1}, "mean_bader_charge_e": 1.1, "work_function_eV": 4.31, "moment_of_the_cell_μB": {"clean": 41.45, "with_it": 33.74}, "largest_move_of_a_slab_atom_Å": 0.25, "the_last_copy_is_bonded": "Al to 4 Ni", "the_last_copy's_wavenumbers_cm-1": "99 162 184 190 203 259 613 621 629 1156 1403 1404 2952 3027 3040", "structure_Å": "Al 3.90 0.46 1.92; C 4.20 0.33 3.87; Al 2.42 6.77 1.88; C 2.26 6.56 3.83; Al 7.63 1.45 1.93; C 7.84 1.54 3.89; Al -3.94 7.70 1.88; C -4.12 7.66 3.85; Al 5.05 3.37 1.90; C 5.05 3.87 3.81; Al -1.25 5.06 1.92; C -1.31 5.20 3.88; Al 1.50 3.24 1.89; C 1.50 2.92 3.84"}}, {"copies": 8, "per_nm²": 9.4, "each_further_copy_eV": {"rev-vdW-DF2": 0.65, "r²SCAN+rVV10": 0.51, "optB88-vdW": 0.64, "RPBE": 1.83, "range": "1.32 eV, 145% of their mean size (0.14 eV without RPBE)", "signs": "agree"}, "mean_of_all_copies_eV": {"rev-vdW-DF2": -0.76, "r²SCAN+rVV10": -0.73, "optB88-vdW": -0.86, "RPBE": -0.05}, "in_rev-vdW-DF2": {"copies_by_their_bonds": {"Al to 3 Ni": 8}, "bonds_to_the_slab_Å": {"Al–Ni": "2.27 to 2.40"}, "to_the_nearest_other_copy_Å": "2.96 to 3.05", "contacts_of_bonding_length_between_copies": {"Al–Al": 8}, "mean_bader_charge_e": 1.12, "work_function_eV": 4.29, "moment_of_the_cell_μB": {"clean": 41.45, "with_it": 32.79}, "largest_move_of_a_slab_atom_Å": 0.11, "the_last_copy's_wavenumbers_cm-1": "155 189 234 242 280 426 600 629 659 1156 1407 1422 3000 3077 3112", "structure_Å": "Al 3.89 3.54 1.90; C 4.03 3.36 3.87; Al 9.93 1.46 1.93; C 9.83 1.49 3.91; Al -2.20 5.79 1.86; C -1.77 5.95 3.78; Al 4.87 6.98 1.90; C 4.75 6.75 3.86; Al 1.35 7.99 1.90; C 1.46 8.21 3.87; Al 1.24 4.94 1.93; C 1.33 4.90 3.90; Al 7.28 2.86 1.90; C 7.13 3.04 3.87; Al 3.48 0.61 1.86; C 3.03 0.45 3.77"}}, {"copies": 9, "per_nm²": 10.6, "each_further_copy_eV": {"rev-vdW-DF2": 0.79, "r²SCAN+rVV10": 0.62, "optB88-vdW": 0.85, "RPBE": 1.7, "range": "1.08 eV, 109% of their mean size (0.23 eV without RPBE)", "signs": "agree"}, "mean_of_all_copies_eV": {"rev-vdW-DF2": -0.58, "r²SCAN+rVV10": -0.58, "optB88-vdW": -0.67, "RPBE": 0.15}, "in_rev-vdW-DF2": {"copies_by_their_bonds": {"Al to 4 Ni": 6, "Al to 3 Ni": 3}, "bonds_to_the_slab_Å": {"Al–Ni": "2.20 to 2.81"}, "to_the_nearest_other_copy_Å": "2.91 to 3.16", "contacts_of_bonding_length_between_copies": {"Al–Al": 11}, "mean_bader_charge_e": 1.07, "work_function_eV": 4.38, "moment_of_the_cell_μB": {"clean": 41.45, "with_it": 32.72}, "largest_move_of_a_slab_atom_Å": 0.3, "the_last_copy_is_bonded": "Al to 4 Ni", "the_last_copy's_wavenumbers_cm-1": "86 234 258 309 317 414 604 609 620 1140 1435 1437 3044 3124 3137", "structure_Å": "Al 5.51 0.70 1.88; C 5.37 0.53 3.85; Al 3.73 3.45 2.10; C 3.72 3.39 4.09; Al -1.17 5.58 1.75; C -1.22 6.16 3.62; Al 6.87 3.29 1.96; C 6.99 3.37 3.94; Al 1.93 0.68 1.88; C 2.07 0.54 3.84; Al 5.20 6.25 1.92; C 5.36 6.25 3.90; Al 2.25 6.24 1.92; C 2.09 6.25 3.89; Al 8.66 0.60 2.10; C 8.67 0.54 4.09; Al 0.57 3.26 1.95; C 0.44 3.38 3.93"}}, {"copies": 10, "per_nm²": 11.8, "each_further_copy_eV": {"rev-vdW-DF2": 4.64, "r²SCAN+rVV10": 4.52, "optB88-vdW": 4.8, "RPBE": 5.73, "range": "1.21 eV, 25% of their mean size (0.28 eV without RPBE)", "signs": "agree"}, "mean_of_all_copies_eV": {"rev-vdW-DF2": -0.06, "r²SCAN+rVV10": -0.07, "optB88-vdW": -0.12, "RPBE": 0.71}, "in_rev-vdW-DF2": {"copies_by_their_bonds": {"Al to 3 Ni": 9, "Al to 4 Ni": 1}, "bonds_to_the_slab_Å": {"Al–Ni": "2.27 to 2.93"}, "to_the_nearest_other_copy_Å": "2.13 to 2.85", "contacts_of_bonding_length_between_copies": {"Al–Al": 18, "Al–C": 4}, "mean_bader_charge_e": 1.01, "work_function_eV": 3.92, "moment_of_the_cell_μB": {"clean": 41.45, "with_it": 33.28}, "largest_move_of_a_slab_atom_Å": 0.34, "the_last_copy_is_bonded": "Al to 3 Ni", "the_last_copy's_wavenumbers_cm-1": "183 192 250 296 379 452 511 645 726 1189 1432 1450 3007 3064 3130", "structure_Å": "Al -0.73 5.23 1.88; C -0.03 5.28 3.75; Al 1.23 3.44 1.73; C 1.44 2.33 3.45; Al 4.66 2.58 1.96; C 4.52 2.39 3.92; Al 4.85 7.22 1.77; C 3.03 7.14 2.67; Al 3.37 5.09 2.25; C 3.05 5.08 4.34; Al 7.82 2.61 2.06; C 8.13 2.57 4.05; Al -1.51 7.90 1.96; C -1.68 7.80 3.95; Al 6.34 5.04 2.17; C 6.37 5.07 4.21; Al 10.90 0.92 1.83; C 10.23 -0.24 3.54; Al 1.19 8.81 2.17; C 1.32 8.60 4.22"}}, {"copies": 11, "per_nm²": 13.0, "mean_of_all_copies_eV": {"rev-vdW-DF2": 0.14, "r²SCAN+rVV10": 0.16, "optB88-vdW": 0.05, "RPBE": 0.86}, "in_rev-vdW-DF2": {"copies_by_their_bonds": {"Al to 4 Ni": 8, "Al to 1 Ni": 2, "Al to 3 Ni": 1}, "bonds_to_the_slab_Å": {"Al–Ni": "2.18 to 2.86"}, "to_the_nearest_other_copy_Å": "2.06 to 2.82", "contacts_of_bonding_length_between_copies": {"Al–Al": 18, "Al–C": 4}, "mean_bader_charge_e": 1.03, "work_function_eV": 3.84, "moment_of_the_cell_μB": {"clean": 41.45, "with_it": 32.75}, "largest_move_of_a_slab_atom_Å": 1.48, "the_last_copy_is_bonded": "Al to 4 Ni", "the_last_copy's_wavenumbers_cm-1": "215 237 267 325 330 495 580 620 692 1203 1399 1434 3002 3067 3098", "structure_Å": "Al 1.83 5.42 1.81; C 1.87 5.42 3.80; Al 6.35 4.18 2.16; C 6.35 4.14 4.28; Al 5.86 1.42 3.55; C 5.58 1.56 5.56; Al -0.03 2.74 1.90; C -0.35 2.58 3.86; Al 1.44 0.21 2.14; C 1.62 0.50 4.12; Al 4.62 6.52 2.22; C 4.50 6.44 4.29; Al -1.12 5.44 1.88; C -0.94 5.40 4.04; Al -0.75 9.15 1.66; C -0.28 8.20 3.40; Al 7.86 0.76 1.90; C 7.64 0.32 3.95; Al -2.85 6.16 3.90; C -2.58 6.73 5.86; Al 3.80 3.30 1.84; C 3.29 2.93 3.72"}}], "denser_layers": "The search stopped once further copies bound over 3.5 eV more weakly than a lone one on PET-MAD. The last rows may lie past any real saturation.", "unevenness": "In rev-vdW-DF2 these counts lie above patches of a thinner and a denser layer: 10 (1.25 eV a cell). Either the copies gather into islands, or the denser layer rebuilds the face, or the cell or the search missed a lower arrangement.", "lower_structures": ["In rev-vdW-DF2, with 10 in the cell, a start in which a copy broke up ended 4.27 eV a cell lower, so that layer is at best metastable.", "In rev-vdW-DF2, with 11 in the cell, a start in which a copy broke up ended 5.54 eV a cell lower, so that layer is at best metastable."], "whether_the_methods_agree_on_further_copies": {"margin_eV": 0.05, "on_each_member's_sign": {"agree": 8, "disagree": 1}, "on_each_pair's_order": {"agree": 26, "disagree": 7, "too_close_to_tell": 3}}, "doubts": ["Some of these results are doubtful; see the notes after them."], "notes_on_the_results": {"doubts": ["With 11 in the cell, atoms of the slab move by up to 1.5 Å, which the listed structures don't show. So those energies include a lifting of atoms or a rebuilding of the face, which wasn't searched for itself. They can lie several eV a cell above the lowest, so no further copy's energy is listed between such a row and the next."]}, "run_times": ["a search for a fragment's layers with the learned potential PET-MAD (119 atoms): 7,031 s on 16 vCPUs (Intel Xeon).", "anneals by molecular dynamics, and relaxations with a learned potential, and not DFT, 10 runs (69 to 119 atoms): 76 to 163 s each on one shared H100.", "relaxations with a learned potential, and not DFT, 10 runs (69 to 119 atoms): 1 to 5 s each on one shared H100.", "rev-vdW-DF2 relaxation of a slab in our DFT code, 41 runs (64 to 119 atoms): 78 to 1,750 s each on 16 vCPUs (AMD EPYC, Intel Xeon).", "rev-vdW-DF2 single point on a slab in our DFT code, with a search for lower electronic states, 8 runs (64 to 99 atoms): 123 to 666 s each on 16 vCPUs (AMD EPYC, Intel Xeon).", "r²SCAN+rVV10 single point on a slab in our DFT code, with a search for lower electronic states, 7 runs (64 to 99 atoms): 405 to 2,074 s each on 16 vCPUs (AMD EPYC, Intel Xeon).", "optB88-vdW single point on a slab in our DFT code, with a search for lower electronic states, 7 runs (64 to 99 atoms): 162 to 558 s each on 16 vCPUs (AMD EPYC, Intel Xeon).", "RPBE single point on a slab in our DFT code, with a search for lower electronic states, 7 runs (64 to 99 atoms): 110 to 605 s each on 16 vCPUs (AMD EPYC, Intel Xeon).", "rev-vdW-DF2 force constants of an adsorbate by finite differences in our DFT code, 10 runs (69 to 119 atoms): 671 to 2,070 s each on 16 vCPUs (AMD EPYC, Intel Xeon).", "rev-vdW-DF2 single point on a slab in our DFT code, with a search for lower electronic states, 4 runs (104 to 119 atoms): 164 to 390 s each on 32 vCPUs (Intel Xeon).", "r²SCAN+rVV10 single point on a slab in our DFT code, with a search for lower electronic states, 4 runs (104 to 119 atoms): 502 to 820 s each on 32 vCPUs (Intel Xeon).", "optB88-vdW single point on a slab in our DFT code, with a search for lower electronic states, 4 runs (104 to 119 atoms): 221 to 269 s each on 32 vCPUs (Intel Xeon).", "RPBE single point on a slab in our DFT code, with a search for lower electronic states, 4 runs (104 to 119 atoms): 148 to 271 s each on 32 vCPUs (Intel Xeon)."]}